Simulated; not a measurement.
{"formula": "RaCdP2O7", "space_group": "P-1", "property": "orbital make-up of the electronic states", "method": {"name": "r²SCAN, with Löwdin's projections of the states", "program": "our DFT code", "known_error": "In our tests on 61 crystals, our DFT code and VASP agreed within 0.05 eV on a centre and 1 point on a share nine times in ten, but another choice of orbitals often changes a share by 10 to 60% of itself, and typically moves a centre by 0.1 eV, or by 0.3 for an early metal's d and 0.7 for a metal's p."}, "notes": ["Our DFT code projects the states on free atoms' orbitals, made orthogonal by Löwdin's method, and our own script averages over energy, so counts and shares are approximate.", "A shell's centre is the mean energy of the middle 80% of its filled states, over all its element's atoms, and its marks are the means around their 10% and 90% points. Its count includes its share of the bonds, so a formally empty shell has one too.", "What a shell has below the lowest energy that is counted, as in the 2s bands of N, O and F, is left out, so its count can be short.", "In our tests against measurement (in arXiv:1505.05245 and arXiv:2007.11150), r²SCAN put the d states of Zn and Cd 1.6 to 3.2 eV too high.", "Energies are from the valence-band top, and states are counted down to −12 eV, or −17 for Cd 4d. A shell may have gaps between its marks, so its centre is a mean and needn't be a level. Weight in a distant band can pull a mark far out, and the centre too.", "The shares of the highest filled and the lowest empty state are means over any states that are degenerate with them. Those within 0.3 eV can differ, since a flatter band nearby can outweigh that state.", "The empty d shell of Ra is projected on for the shares, and not for the counts.", "The d shell of Ra is wide enough to take in part of the neighbours' states, so its weight in the filled states can be too high.", "The values leave out spin–orbit coupling.", "The remaining notes are on the crystal's structure and ground state.", "Nearly all the compounds of Ra from which the hull is built are copies of like elements' compounds, so a missing competing phase is likelier than usual.", "The gap in r²SCAN is typically 20 to 30% too narrow, by our tests."], "caution": "Some of these results are doubtful; see the notes after them.", "values": {"filled_shells": {"Cd 4d": {"electrons_per_atom": 9.9, "centre_eV": -5.95, "lower_mark_eV": -6.9, "upper_mark_eV": -4.0}, "P 3p": {"electrons_per_atom": 1.1, "centre_eV": -4.98, "lower_mark_eV": -8.8, "upper_mark_eV": -2.2}, "O 2p": {"electrons_per_atom": 5.1, "centre_eV": -2.58, "lower_mark_eV": -6.5, "upper_mark_eV": -0.4}}, "shares_within_0.3_eV_of_the_valence_band_top_percent": {"O 2p": 96, "Cd 4d": 2, "the rest": 2}, "shares_within_0.3_eV_of_the_conduction_band_bottom_percent": {"O 2p": 6, "P 3p": 2, "Ra 6d": 1, "the rest": 91}, "shares_of_the_highest_filled_state_percent": {"O 2p": 96, "Cd 4d": 3, "the rest": 1}, "shares_of_the_lowest_empty_state_percent": {"O 2p": 3, "P 3p": 2, "the rest": 94}}, "structure": {"cell": {"a": 5.691, "b": 7.151, "c": 7.782, "alpha": 78.83, "beta": 89.73, "gamma": 87.09}, "sites": [["Ra", "2i", 0.2336, 0.2344, 0.4335], ["Cd", "2i", 0.2137, 0.3499, 0.9012], ["P", "2i", 0.2792, 0.8319, 0.9098], ["P", "2i", 0.2789, 0.7308, 0.295], ["O", "2i", 0.0616, 0.6107, 0.3083], ["O", "2i", 0.0909, 0.6861, 0.8982], ["O", "2i", 0.2303, 0.0244, 0.7948], ["O", "2i", 0.2671, 0.8729, 0.1079], ["O", "2i", 0.2742, 0.8527, 0.4336], ["O", "2i", 0.477, 0.2596, 0.1121], ["O", "2i", 0.4965, 0.3968, 0.6962]], "relaxed_in": "r²SCAN", "starting_structure": "a guess, made by putting other elements into another crystal's structure, with its cell estimated from like compounds, by learned potentials and a fit to DFT's volumes"}, "ground_state": {"method": "r²SCAN", "program": "our DFT code", "energy_above_hull_meV_per_atom": 0, "magnetic_order": "none"}, "notes_on_the_results": {"notes": ["The rest of the states lies in shells that aren't named, such as most elements' outer s, or in no orbital, as between the atoms. At the conduction-band bottom it is so large that the named shells are a poor description. Most metals' empty p shells aren't projected on, so their neighbours' counts and shares take in part of that weight."]}, "run_times": {"this_property": ["Our DFT code, r²SCAN single point with density of states, 2 runs (22 atoms, 80 k-points, 640-point k-mesh for the density of states): 92 s to 2.1 min each on 16 vCPUs (Intel Xeon).", "Of these, the runs added for the analysis of the shells (methods run: r²SCAN) used 34 vCPU-minutes.", "Of these, the runs added for the analysis of the band edges (methods run: r²SCAN) used 25 vCPU-minutes.", "A calculation may also rest on runs that weren't added for it."]}}